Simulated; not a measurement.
{"formula": "PbGe(PO4)2", "space_group": "C2/c", "property": "Seebeck coefficient against doping and temperature", "of": {"carriers": "electrons"}, "method": {"name": "Boltzmann equation at a constant relaxation time, on r²SCAN's bands with spin–orbit coupling", "program": "The DFT code and BoltzTraP2 26.3.1", "known_error": "In our only tests with gaps over 1 eV in r²SCAN, on three oxides and TiCoSb, whose gaps reach 2.2 eV, it fell short of all 14 measured coefficients, typically by a third."}, "notes": ["BoltzTraP2 interpolated the bands from 114 k-points that symmetry leaves distinct, and misses further points near the edges by about 1 meV.", "Each mass is that of one parabolic band with as many electrons and the same conductivity or Seebeck coefficient.", "The values without an axis are for grains of all orientations side by side. In so low a symmetry the axes are the conductivity's principal ones, which are found anew at each doping and temperature.", "While one sign of carrier conducts, the coefficient depends on how the relaxation time changes with energy, and not on its length. The second set of values has scattering in proportion to the density of states, which in doped crystals missed measurements by more, nearly always falling short, and sometimes had the wrong sign.", "The highest power factor is sought among the dopings of 10¹⁷ to 10²¹ per cm³ that give the coefficient the carriers' own sign, and leave the Fermi level within 0.5 eV of the gap.", "Doping only moves the Fermi level in the static crystal's bands, which is crude at 10²¹ per cm³. Phonon drag and polarons are left out, and whether the crystal can be so doped or so heated isn't calculated.", "The remaining notes are on the crystal's structure and ground state.", "The gap in r²SCAN is typically 20 to 30% too narrow, by our tests.", "With spin–orbit coupling a gap in r²SCAN is usually too narrow, so it needn't be nearer the real one than the gap without."], "values": {"net_doping_per_cm3": [1e+18, 1e+19, 1e+20, 1e+21], "seebeck_coefficient_microvolt_per_K": {"300 K": [-478, -283, -113, -21], "600 K": [-583, -386, -200, -65], "900 K": [-662, -464, -271, -106]}, "seebeck_coefficient_with_scattering_by_density_of_states_microvolt_per_K": {"300 K": [-417, -225, -62, 67], "600 K": [-517, -320, -132, 25], "900 K": [-594, -396, -201, -23]}, "seebeck_coefficient_by_axis_microvolt_per_K": {"best conducting": {"300 K": [-479, -284, -114, -8], "600 K": [-579, -382, -194, -45], "900 K": [-650, -452, -257, -82]}, "second": {"300 K": [-477, -282, -114, -35], "600 K": [-587, -390, -205, -76], "900 K": [-669, -471, -278, -115]}, "third": {"300 K": [-477, -282, -112, -23], "600 K": [-584, -387, -202, -77], "900 K": [-672, -474, -282, -127]}}, "conductivity_over_relaxation_time_1e18_per_ohm_m_s": {"300 K": [0.029, 0.28, 2.5, 8.9], "600 K": [0.018, 0.18, 1.6, 6.8], "900 K": [0.0093, 0.092, 0.85, 4.9]}, "conductivity_over_relaxation_time_by_axis_1e18_per_ohm_m_s": {"best conducting": {"300 K": [0.036, 0.35, 3.1, 11], "600 K": [0.023, 0.22, 1.9, 7.9], "900 K": [0.011, 0.11, 1.0, 5.5]}, "second": {"300 K": [0.029, 0.29, 2.5, 9.9], "600 K": [0.018, 0.18, 1.6, 7.5], "900 K": [0.0098, 0.098, 0.91, 5.5]}, "third": {"300 K": [0.021, 0.2, 1.8, 6.2], "600 K": [0.013, 0.13, 1.1, 4.9], "900 K": [0.0069, 0.068, 0.63, 3.8]}}, "fermi_level_above_the_conduction_band_bottom_eV": {"300 K": [-0.08, -0.02, 0.07, 0.23], "600 K": [-0.23, -0.11, 0.02, 0.18], "900 K": [-0.44, -0.26, -0.08, 0.13]}, "conductivity_mass_in_electron_masses": {"300 K": [0.99, 1.0, 1.1, 3.2], "600 K": [1.6, 1.6, 1.8, 4.2], "900 K": [3.0, 3.1, 3.3, 5.7]}, "seebeck_mass_in_electron_masses": {"300 K": [0.89, 0.89, 0.9, 0.71], "600 K": [1.0, 1.0, 1.0, 1.1], "900 K": [1.2, 1.2, 1.2, 1.3]}, "highest_power_factor_over_relaxation_time_1e10_W_per_m_K2_s": {"300 K": 3.3, "600 K": 6.3, "900 K": 7.6}, "doping_at_that_power_factor_per_cm3": {"300 K": 6e+19, "600 K": 1e+20, "900 K": 3e+20}, "seebeck_coefficient_at_that_power_factor_microvolt_per_K": {"300 K": -148, "600 K": -172, "900 K": -185}, "gap_of_these_bands_eV": 4.44}, "structure": {"cell": {"a": 16.518, "b": 5.065, "c": 7.979, "beta": 115.11}, "sites": [["Pb", "4e", 0, 0.673, 0.25], ["Ge", "4c", 0.25, 0.25, 0], ["P", "8f", 0.1494, 0.2395, 0.2649], ["O", "8f", 0.0554, 0.2852, 0.1173], ["O", "8f", 0.1515, 0.0272, 0.8641], ["O", "8f", 0.1694, 0.4643, 0.4105], ["O", "8f", 0.2234, 0.2309, 0.1996]], "relaxed_in": "r²SCAN", "starting_structure": "a calculated one from the Materials Cloud three-dimensional crystals database, as copied in the data set Massive Atomic Diversity"}, "ground_state": {"method": "r²SCAN", "program": "dft", "energy_above_hull_meV_per_atom": 0, "magnetic_order": "none"}, "notes_on_the_results": {"notes": ["The bands have a gap of 4.44 eV, against a gap of 4.89 eV without spin–orbit coupling.", "Within 0.3 eV of their bottom, the conduction bands have minima at the zone-boundary point k = (1, 0, 0) (one valley), at Γ (one valley, 0.24 eV higher) and at the zone-boundary point k = (1, 0, −0.5) (one valley, 0.27 eV higher). Here k is in the reciprocal axes of the conventional cell. Valleys with a barrier of under 15 meV between them count as one."]}, "run_times": {"this_property": ["r²SCAN+SOC single point with band energies, 2 runs (24 atoms, 36 k-points): 34 s (bands at 40 k-points) and 74 s (bands at 98 k-points) on 16 vCPUs (AMD EPYC).", "BoltzTraP2, band interpolation and Boltzmann transport (24 atoms, 14 bands, 114 irreducible k-points): 5 s on 4 vCPUs (AMD EPYC).", "BoltzTraP2, band interpolation and search for valleys (24 atoms, 14 bands, 114 irreducible k-points): 3 s on 4 vCPUs (AMD EPYC).", "Together these used 29 vCPU-minutes."]}}